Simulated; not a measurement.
{"material": "amorphous Nb₀.₉Hf₀.₁O₂.₄₅ on GaN", "family": "amorphous insulators on GaN and silicon carbide", "design": {"channel": "GaN", "host": "Nb", "guest": "Hf", "share": 0.1, "nitrogen": 0}, "what": "one periodic stack of amorphous Nb₀.₉Hf₀.₁O₂.₄₅ and GaN(0001), with two interfaces", "formula": "Ga120Hf3Nb28H18N120O85", "method": "Quenched from the melt with the learned potential PET-MAD, and partly relaxed in r²SCAN with the channel's inner planes held. The barriers use this stack's line-up, HSE06 edges for the channel, and dielectric-dependent PBE0 edges for the vibrating glass. The channel is two mirrored halves, whose backs are capped with hydrogen and face each other across a gap.", "check_against_measurements": {"summary": "Barriers for holes were compared with 18 photoemission values from three groups, mostly of simple oxides on GaN. A change of insulator within one group's values was 0.63 eV off, against 1.03 eV for predicting no change, but among the metal oxides alone it was hardly better than predicting no change. Barriers for electrons failed the same check (1.6 eV off, no better than no change), and oxynitrides, the interface's own dipole and the other properties are unchecked.", "properties": {"barrier for holes": {"bar": "missed, with an error in a change of 0.63 eV, where 0.5 was allowed and predicting no change gives 1.03", "least_change_taken_as_resolved": "0.65 eV"}}, "failed": {"barrier for electrons": "an error in a change of 1.63 eV, against a bar of 0.50 and 1.60 for predicting no change"}}, "known_limit": "Against 12 measured cases on GaN and SiC, ten of this method's conduction edges were within about 0.8 eV, as often high as low. MgO's was about 3 eV too low, and that of an oxide of Al and Ti 1.5 eV too high. So a change in the barrier for electrons between insulators was no better than predicting none.", "caveats": ["By our own rule, a cell is partly crystallised if its cations' strongest Bragg peak is over half a perfect crystal's. Glassy ones have 0.15 to 0.4 of it, and some lie between.", "The hybrid's gaps of these glasses can miss those of real films by about 2 eV either way. Silica's is 9.9 eV against a measured 8.9 (Afanas'ev and Stesmans, 2000), and MgO's barriers on GaN are 2.3 eV for holes and 0.1 for electrons, against a measured 1.2 and 2.8 (Supardan and colleagues, 2019)."], "quench_ps": 14.1, "partly_crystallised": false, "strongest_bragg_peak_of_the_cations": 0.307, "barriers_ev": {"electrons": 1.201, "holes": 0.997}, "r2scan_gap_at_one_k_point_ev": 1.745, "largest_force_left_ev_angstrom": 0.17, "structure_from_learned_potential": {"lattice_angstrom": [[9.567, 5.524, 0.0], [-9.567, 5.524, 0.0], [0.0, 0.0, 52.109]], "sites_fractional": [["Ga", 0.003, 0.5032, 0.5378], ["Ga", 0.1682, 0.8322, 0.5376], ["Ga", 0.0041, 0.9999, 0.5407], ["Ga", 0.1652, 0.3317, 0.5391], ["Ga", 0.3353, 0.6695, 0.5387], ["Ga", 0.3369, 0.1699, 0.5389], ["Ga", 0.5014, 0.5001, 0.5376], ["Ga", 0.6671, 0.8336, 0.5374], ["Ga", 0.5045, 0.0008, 0.5383], ["Ga", 0.6659, 0.3336, 0.5379], ["Ga", 0.8344, 0.6713, 0.5379], ["Ga", 0.8347, 0.1715, 0.5396], ["N", 0.1696, 0.6671, 0.5252], ["N", 0.3365, 0.002, 0.527], ["N", 0.1678, 0.1667, 0.5268], ["N", 0.3324, 0.4996, 0.5273], ["N", 0.5009, 0.8336, 0.5254], ["N", 0.4995, 0.3341, 0.5256], ["N", 0.6662, 0.6672, 0.525], ["N", 0.8378, 0.0034, 0.5281], ["N", 0.6692, 0.1676, 0.5255], ["N", 0.8346, 0.503, 0.5268], ["N", 0.0028, 0.8361, 0.5262], ["N", 0.0009, 0.3345, 0.5261], ["Ga", 0.1672, 0.6666, 0.4883], ["Ga", 0.3342, 0.0005, 0.4891], ["Ga", 0.1666, 0.1664, 0.4892], ["Ga", 0.3328, 0.4999, 0.4891], ["Ga", 0.4998, 0.8333, 0.4884], ["Ga", 0.4997, 0.3331, 0.4885], ["Ga", 0.6665, 0.6666, 0.4882], ["Ga", 0.8347, 0.0011, 0.4895], ["Ga", 0.6673, 0.1665, 0.4886], ["Ga", 0.8336, 0.5004, 0.4889], ["Ga", 0.0004, 0.8342, 0.4888], ["Ga", 1.0, 0.3332, 0.4888], ["N", 0.0, 0.5, 0.4763], ["N", 0.1667, 0.8333, 0.4763], ["N", 0.0, 0.0, 0.4763], ["N", 0.1667, 0.3333, 0.4763], ["N", 0.3333, 0.6667, 0.4763], ["N", 0.3333, 0.1667, 0.4763], ["N", 0.5, 0.5, 0.4763], ["N", 0.6667, 0.8333, 0.4763], ["N", 0.5, 0.0, 0.4763], ["N", 0.6667, 0.3333, 0.4763], ["N", 0.8333, 0.6667, 0.4763], ["N", 0.8333, 0.1667, 0.4763], ["Ga", 0.0, 0.5, 0.4388], ["Ga", 0.1667, 0.8333, 0.4388], ["Ga", 0.0, 0.0, 0.4388], ["Ga", 0.1667, 0.3333, 0.4388], ["Ga", 0.3333, 0.6667, 0.4388], ["Ga", 0.3333, 0.1667, 0.4388], ["Ga", 0.5, 0.5, 0.4388], ["Ga", 0.6667, 0.8333, 0.4388], ["Ga", 0.5, 0.0, 0.4388], ["Ga", 0.6667, 0.3333, 0.4388], ["Ga", 0.8333, 0.6667, 0.4388], ["Ga", 0.8333, 0.1667, 0.4388], ["N", 0.1667, 0.6667, 0.4265], ["N", 0.3333, 1.0, 0.4265], ["N", 0.1667, 0.1667, 0.4265], ["N", 0.3333, 0.5, 0.4265], ["N", 0.5, 0.8333, 0.4265], ["N", 0.5, 0.3333, 0.4265], ["N", 0.6667, 0.6667, 0.4265], ["N", 0.8333, 1.0, 0.4265], ["N", 0.6667, 0.1667, 0.4265], ["N", 0.8333, 0.5, 0.4265], ["N", 0.0, 0.8333, 0.4265], ["N", 1.0, 0.3333, 0.4265], ["Ga", 0.1667, 0.6667, 0.3889], ["Ga", 0.3333, 1.0, 0.3889], ["Ga", 0.1667, 0.1667, 0.3889], ["Ga", 0.3333, 0.5, 0.3889], ["Ga", 0.5, 0.8333, 0.3889], ["Ga", 0.5, 0.3333, 0.3889], ["Ga", 0.6667, 0.6667, 0.3889], ["Ga", 0.8333, 1.0, 0.3889], ["Ga", 0.6667, 0.1667, 0.3889], ["Ga", 0.8333, 0.5, 0.3889], ["Ga", 0.0, 0.8333, 0.3889], ["Ga", 1.0, 0.3333, 0.3889], ["N", 0.0, 0.5, 0.3766], ["N", 0.1667, 0.8333, 0.3766], ["N", 0.0, 0.0, 0.3766], ["N", 0.1667, 0.3333, 0.3766], ["N", 0.3333, 0.6667, 0.3766], ["N", 0.3333, 0.1667, 0.3766], ["N", 0.5, 0.5, 0.3766], ["N", 0.6667, 0.8333, 0.3766], ["N", 0.5, 0.0, 0.3766], ["N", 0.6667, 0.3333, 0.3766], ["N", 0.8333, 0.6667, 0.3766], ["N", 0.8333, 0.1667, 0.3766], ["Ga", 0.0, 0.5, 0.3391], ["Ga", 0.1667, 0.8333, 0.3391], ["Ga", 0.0, 0.0, 0.3391], ["Ga", 0.1667, 0.3333, 0.3391], ["Ga", 0.3333, 0.6667, 0.3391], ["Ga", 0.3333, 0.1667, 0.3391], ["Ga", 0.5, 0.5, 0.3391], ["Ga", 0.6667, 0.8333, 0.3391], ["Ga", 0.5, 0.0, 0.3391], ["Ga", 0.6667, 0.3333, 0.3391], ["Ga", 0.8333, 0.6667, 0.3391], ["Ga", 0.8333, 0.1667, 0.3391], ["N", 0.1667, 0.6667, 0.3268], ["N", 0.3333, 1.0, 0.3268], ["N", 0.1667, 0.1667, 0.3268], ["N", 0.3333, 0.5, 0.3268], ["N", 0.5, 0.8333, 0.3268], ["N", 0.5, 0.3333, 0.3268], ["N", 0.6667, 0.6667, 0.3268], ["N", 0.8333, 1.0, 0.3268], ["N", 0.6667, 0.1667, 0.3268], ["N", 0.8333, 0.5, 0.3268], ["N", 0.0, 0.8333, 0.3268], ["N", 1.0, 0.3333, 0.3268], ["H", 0.3333, 1.0, 0.3072], ["H", 0.1667, 0.1667, 0.3072], ["H", 0.3333, 0.5, 0.3072], ["H", 0.5, 0.8333, 0.3072], ["H", 0.6667, 0.6667, 0.3072], ["H", 0.6667, 0.1667, 0.3072], ["H", 0.8333, 0.5, 0.3072], ["H", 0.0, 0.8333, 0.3072], ["H", 1.0, 0.3333, 0.3072], ["Ga", 0.9972, 0.5018, 0.9994], ["Ga", 0.1669, 0.8363, 0.0021], ["Ga", 0.0028, 0.0065, 0.9994], ["Ga", 0.1688, 0.3365, 0.0012], ["Ga", 0.3317, 0.6655, 0.0002], ["Ga", 0.3356, 0.1706, 0.0027], ["Ga", 0.5019, 0.5026, 0.0018], ["Ga", 0.6625, 0.8344, 1.0], ["Ga", 0.4997, 0.0015, 0.0013], ["Ga", 0.6683, 0.3351, 0.0], ["Ga", 0.8327, 0.6689, 0.0011], ["Ga", 0.8328, 0.1689, 0.9984], ["N", 0.1651, 0.667, 0.0119], ["N", 0.3347, 0.0029, 0.013], ["N", 0.1673, 0.1694, 0.0134], ["N", 0.3346, 0.5023, 0.0133], ["N", 0.4956, 0.8335, 0.0127], ["N", 0.504, 0.337, 0.0127], ["N", 0.6672, 0.671, 0.0124], ["N", 0.8329, 0.002, 0.0108], ["N", 0.6675, 0.1678, 0.0124], ["N", 0.8321, 0.5012, 0.0127], ["N", 0.9997, 0.8382, 0.012], ["N", 0.9992, 0.335, 0.0111], ["Ga", 0.1665, 0.666, 0.0498], ["Ga", 0.334, 0.0004, 0.0505], ["Ga", 0.1662, 0.1668, 0.0504], ["Ga", 0.3335, 0.5004, 0.0503], ["Ga", 0.4994, 0.8331, 0.05], ["Ga", 0.5014, 0.3341, 0.0503], ["Ga", 0.6669, 0.6676, 0.05], ["Ga", 0.8334, 0.0006, 0.0491], ["Ga", 0.6673, 0.167, 0.0498], ["Ga", 0.8332, 0.4998, 0.0499], ["Ga", 0.9997, 0.8344, 0.0499], ["Ga", 0.9994, 0.3333, 0.0494], ["N", 0.0, 0.5, 0.0621], ["N", 0.1667, 0.8333, 0.0621], ["N", 0.0, 0.0, 0.0621], ["N", 0.1667, 0.3333, 0.0621], ["N", 0.3333, 0.6667, 0.0621], ["N", 0.3333, 0.1667, 0.0621], ["N", 0.5, 0.5, 0.0621], ["N", 0.6667, 0.8333, 0.0621], ["N", 0.5, 0.0, 0.0621], ["N", 0.6667, 0.3333, 0.0621], ["N", 0.8333, 0.6667, 0.0621], ["N", 0.8333, 0.1667, 0.0621], ["Ga", 0.0, 0.5, 0.0997], ["Ga", 0.1667, 0.8333, 0.0997], ["Ga", 0.0, 0.0, 0.0997], ["Ga", 0.1667, 0.3333, 0.0997], ["Ga", 0.3333, 0.6667, 0.0997], ["Ga", 0.3333, 0.1667, 0.0997], ["Ga", 0.5, 0.5, 0.0997], ["Ga", 0.6667, 0.8333, 0.0997], ["Ga", 0.5, 0.0, 0.0997], ["Ga", 0.6667, 0.3333, 0.0997], ["Ga", 0.8333, 0.6667, 0.0997], ["Ga", 0.8333, 0.1667, 0.0997], ["N", 0.1667, 0.6667, 0.112], ["N", 0.3333, 1.0, 0.112], ["N", 0.1667, 0.1667, 0.112], ["N", 0.3333, 0.5, 0.112], ["N", 0.5, 0.8333, 0.112], ["N", 0.5, 0.3333, 0.112], ["N", 0.6667, 0.6667, 0.112], ["N", 0.8333, 1.0, 0.112], ["N", 0.6667, 0.1667, 0.112], ["N", 0.8333, 0.5, 0.112], ["N", 0.0, 0.8333, 0.112], ["N", 1.0, 0.3333, 0.112], ["Ga", 0.1667, 0.6667, 0.1495], ["Ga", 0.3333, 1.0, 0.1495], ["Ga", 0.1667, 0.1667, 0.1495], ["Ga", 0.3333, 0.5, 0.1495], ["Ga", 0.5, 0.8333, 0.1495], ["Ga", 0.5, 0.3333, 0.1495], ["Ga", 0.6667, 0.6667, 0.1495], ["Ga", 0.8333, 1.0, 0.1495], ["Ga", 0.6667, 0.1667, 0.1495], ["Ga", 0.8333, 0.5, 0.1495], ["Ga", 0.0, 0.8333, 0.1495], ["Ga", 1.0, 0.3333, 0.1495], ["N", 0.0, 0.5, 0.1618], ["N", 0.1667, 0.8333, 0.1618], ["N", 0.0, 0.0, 0.1618], ["N", 0.1667, 0.3333, 0.1618], ["N", 0.3333, 0.6667, 0.1618], ["N", 0.3333, 0.1667, 0.1618], ["N", 0.5, 0.5, 0.1618], ["N", 0.6667, 0.8333, 0.1618], ["N", 0.5, 0.0, 0.1618], ["N", 0.6667, 0.3333, 0.1618], ["N", 0.8333, 0.6667, 0.1618], ["N", 0.8333, 0.1667, 0.1618], ["Ga", 0.0, 0.5, 0.1994], ["Ga", 0.1667, 0.8333, 0.1994], ["Ga", 0.0, 0.0, 0.1994], ["Ga", 0.1667, 0.3333, 0.1994], ["Ga", 0.3333, 0.6667, 0.1994], ["Ga", 0.3333, 0.1667, 0.1994], ["Ga", 0.5, 0.5, 0.1994], ["Ga", 0.6667, 0.8333, 0.1994], ["Ga", 0.5, 0.0, 0.1994], ["Ga", 0.6667, 0.3333, 0.1994], ["Ga", 0.8333, 0.6667, 0.1994], ["Ga", 0.8333, 0.1667, 0.1994], ["N", 0.1667, 0.6667, 0.2116], ["N", 0.3333, 1.0, 0.2116], ["N", 0.1667, 0.1667, 0.2116], ["N", 0.3333, 0.5, 0.2116], ["N", 0.5, 0.8333, 0.2116], ["N", 0.5, 0.3333, 0.2116], ["N", 0.6667, 0.6667, 0.2116], ["N", 0.8333, 1.0, 0.2116], ["N", 0.6667, 0.1667, 0.2116], ["N", 0.8333, 0.5, 0.2116], ["N", 0.0, 0.8333, 0.2116], ["N", 1.0, 0.3333, 0.2116], ["H", 0.3333, 1.0, 0.2312], ["H", 0.1667, 0.1667, 0.2312], ["H", 0.3333, 0.5, 0.2312], ["H", 0.5, 0.8333, 0.2312], ["H", 0.6667, 0.6667, 0.2312], ["H", 0.6667, 0.1667, 0.2312], ["H", 0.8333, 0.5, 0.2312], ["H", 0.0, 0.8333, 0.2312], ["H", 1.0, 0.3333, 0.2312], ["O", 0.8402, 0.2076, 0.5752], ["O", 0.8163, 0.7019, 0.572], ["O", 0.9723, 0.2249, 0.624], ["Nb", 0.5062, 0.8312, 0.94], ["O", 0.7193, 0.4236, 0.737], ["O", 0.5826, 0.6035, 0.7502], ["O", 0.1761, 0.1738, 0.6266], ["O", 0.6755, 0.6388, 0.827], ["Nb", 0.6039, 0.6297, 0.7934], ["O", 0.3325, 0.7886, 0.6165], ["Nb", 0.3647, 0.5058, 0.9457], ["O", 0.5191, 0.1741, 0.6217], ["Nb", 0.0071, 0.4491, 0.8031], ["O", 0.4937, 0.7386, 0.6997], ["Nb", 0.1874, 0.0775, 0.5979], ["O", 0.3379, 0.1856, 0.967], ["Nb", 0.0172, 0.8101, 0.7751], ["O", 0.7058, 0.5138, 0.9217], ["O", 0.2102, 0.0449, 0.9223], ["Nb", 0.0182, 0.3392, 0.5957], ["O", 0.5367, 0.998, 0.5732], ["O", 0.8705, 0.6715, 0.7516], ["O", 0.2873, 0.4537, 0.7066], ["O", 0.2094, 0.0138, 0.7272], ["O", 0.9355, 0.7267, 0.862], ["O", 0.7143, 0.4521, 0.8643], ["Nb", 0.0318, 0.1434, 0.6525], ["O", 0.9771, 0.2525, 0.6767], ["O", 0.181, 0.861, 0.9669], ["O", 0.5836, 0.4533, 0.7872], ["O", 0.4427, 0.6563, 0.7947], ["O", 0.229, 0.9609, 0.6173], ["Nb", 0.2952, 0.6707, 0.78], ["Nb", 0.064, 0.0565, 0.7176], ["Nb", 0.8543, 0.512, 0.6329], ["O", 0.8861, 0.9228, 0.7111], ["O", 0.9763, 0.5149, 0.9644], ["O", 0.3274, 0.3628, 0.7531], ["Nb", 0.4753, 0.8198, 0.7297], ["O", 0.8245, 0.3555, 0.615], ["O", 0.4325, 0.9593, 0.7219], ["O", 0.0872, 0.6777, 0.7621], ["O", 0.3436, 0.6942, 0.5744], ["O", 0.6212, 0.8299, 0.9657], ["Nb", 0.5094, 0.823, 0.5964], ["Nb", 0.3408, 0.0058, 0.7493], ["O", 0.1423, 0.5054, 0.613], ["Nb", 0.1963, 0.8737, 0.9325], ["O", 0.1575, 0.4683, 0.7726], ["Nb", 0.6569, 0.1599, 0.9459], ["O", 0.9767, 0.9333, 0.756], ["O", 0.7229, 0.558, 0.6167], ["Nb", 0.6593, 0.6405, 0.5927], ["Nb", 0.9256, 0.5236, 0.7445], ["O", 0.0132, 0.6651, 0.618], ["O", 0.9767, 0.5007, 0.6596], ["Nb", 0.4061, 0.988, 0.6324], ["O", 0.8113, 0.1741, 0.9626], ["Nb", 0.8838, 0.5705, 0.9416], ["O", 0.9159, 0.5735, 0.7066], ["O", 0.2923, 0.3443, 0.9238], ["O", 0.0327, 0.9993, 0.5763], ["O", 0.3286, 0.1723, 0.5746], ["Nb", 0.8351, 0.6164, 0.8379], ["Nb", 0.7186, 0.3979, 0.8975], ["O", 0.7578, 0.3108, 0.693], ["O", 0.4738, 0.5307, 0.6629], ["O", 0.3397, 0.8427, 0.9247], ["O", 0.3886, 0.86, 0.7668], ["O", 0.6692, 0.315, 0.9643], ["O", 0.4599, 0.1843, 0.7574], ["O", 0.0403, 0.0574, 0.9645], ["O", 0.395, 0.9787, 0.6651], ["O", 0.2097, 0.9443, 0.7776], ["Hf", 0.657, 0.1837, 0.5951], ["O", 0.6132, 0.2162, 0.9129], ["O", 0.0064, 0.3117, 0.8181], ["O", 0.0663, 0.213, 0.7332], ["O", 0.5835, 0.9806, 0.6191], ["O", 0.9011, 0.9749, 0.6494], ["O", 0.9485, 0.7472, 0.8074], ["O", 0.8344, 0.6599, 0.9659], ["O", 0.7375, 0.4944, 0.6628], ["O", 0.563, 0.7125, 0.615], ["O", 0.6503, 0.8851, 0.7422], ["O", 0.3331, 0.6466, 0.9645], ["O", 0.7515, 0.7883, 0.7812], ["O", 0.4644, 0.6624, 0.9225], ["Nb", 0.1593, 0.6749, 0.5965], ["Nb", 0.9427, 0.3897, 0.6888], ["O", 0.9019, 0.4963, 0.8256], ["O", 0.023, 0.7252, 0.9228], ["O", 0.887, 0.4421, 0.9121], ["O", 0.1357, 0.3079, 0.5746], ["O", 0.507, 0.0082, 0.9646], ["Nb", 0.7217, 0.4891, 0.6983], ["Hf", 0.5303, 0.3951, 0.7505], ["Hf", 0.7692, 0.7852, 0.7405], ["O", 0.1616, 0.8006, 0.5723], ["O", 0.1238, 0.1225, 0.6845], ["O", 0.7029, 0.6513, 0.7046], ["O", 0.1825, 0.634, 0.8086], ["O", 0.5175, 0.3997, 0.7089], ["O", 0.644, 0.8114, 0.5726], ["Nb", 0.202, 0.4053, 0.7394], ["O", 0.885, 0.4028, 0.7726], ["O", 0.6348, 0.9897, 0.9241], ["O", 0.0284, 0.4436, 0.7245], ["O", 0.0317, 0.5106, 0.5729], ["Nb", 0.2027, 0.1773, 0.9464], ["O", 0.1992, 0.3466, 0.9661], ["Nb", 0.4812, 0.5551, 0.6951], ["O", 0.4962, 0.5046, 0.9658], ["O", 0.6397, 0.3064, 0.5718], ["O", 0.3289, 0.6374, 0.7426], ["O", 0.5194, 0.5074, 0.5733]]}, "structure_after_r2scan": {"lattice_angstrom": [[9.567, 5.524, 0.0], [-9.567, 5.524, 0.0], [0.0, 0.0, 52.109]], "sites_fractional": [["Ga", 0.0013, 0.5001, 0.5381], ["Ga", 0.1656, 0.8281, 0.538], ["Ga", 0.0029, 0.9978, 0.5404], ["Ga", 0.1636, 0.3289, 0.539], ["Ga", 0.3333, 0.6667, 0.5387], ["Ga", 0.3351, 0.1668, 0.5387], ["Ga", 0.5002, 0.4978, 0.5376], ["Ga", 0.6652, 0.8304, 0.5377], ["Ga", 0.5027, 0.9972, 0.538], ["Ga", 0.6639, 0.3302, 0.5378], ["Ga", 0.8325, 0.6689, 0.5382], ["Ga", 0.8331, 0.1688, 0.5393], ["N", 0.1677, 0.6641, 0.5253], ["N", 0.3341, 0.9982, 0.5271], ["N", 0.1666, 0.1645, 0.5266], ["N", 0.3312, 0.4973, 0.5273], ["N", 0.4993, 0.8303, 0.5254], ["N", 0.498, 0.3317, 0.5255], ["N", 0.665, 0.6649, 0.5251], ["N", 0.8359, 0.0003, 0.5281], ["N", 0.6675, 0.1645, 0.5254], ["N", 0.833, 0.5004, 0.527], ["N", 0.0011, 0.8332, 0.5262], ["N", 0.9996, 0.3323, 0.526], ["Ga", 0.167, 0.6663, 0.4884], ["Ga", 0.3337, 0.9999, 0.4891], ["Ga", 0.1665, 0.1662, 0.4891], ["Ga", 0.3327, 0.4997, 0.4892], ["Ga", 0.4997, 0.8329, 0.4885], ["Ga", 0.4995, 0.3329, 0.4885], ["Ga", 0.6665, 0.6665, 0.4883], ["Ga", 0.8343, 0.0006, 0.4896], ["Ga", 0.6671, 0.1662, 0.4886], ["Ga", 0.8334, 0.5003, 0.4891], ["Ga", 0.0002, 0.8337, 0.4889], ["Ga", 0.9998, 0.3331, 0.4888], ["N", 0.0, 0.5, 0.4763], ["N", 0.1667, 0.8333, 0.4763], ["N", 0.0, 0.0, 0.4763], ["N", 0.1667, 0.3333, 0.4763], ["N", 0.3333, 0.6667, 0.4763], ["N", 0.3333, 0.1667, 0.4763], ["N", 0.5, 0.5, 0.4763], ["N", 0.6667, 0.8333, 0.4763], ["N", 0.5, 0.0, 0.4763], ["N", 0.6667, 0.3333, 0.4763], ["N", 0.8333, 0.6667, 0.4763], ["N", 0.8333, 0.1667, 0.4763], ["Ga", 0.0, 0.5, 0.4388], ["Ga", 0.1667, 0.8333, 0.4388], ["Ga", 0.0, 0.0, 0.4388], ["Ga", 0.1667, 0.3333, 0.4388], ["Ga", 0.3333, 0.6667, 0.4388], ["Ga", 0.3333, 0.1667, 0.4388], ["Ga", 0.5, 0.5, 0.4388], ["Ga", 0.6667, 0.8333, 0.4388], ["Ga", 0.5, 0.0, 0.4388], ["Ga", 0.6667, 0.3333, 0.4388], ["Ga", 0.8333, 0.6667, 0.4388], ["Ga", 0.8333, 0.1667, 0.4388], ["N", 0.1667, 0.6667, 0.4265], ["N", 0.3333, 1.0, 0.4265], ["N", 0.1667, 0.1667, 0.4265], ["N", 0.3333, 0.5, 0.4265], ["N", 0.5, 0.8333, 0.4265], ["N", 0.5, 0.3333, 0.4265], ["N", 0.6667, 0.6667, 0.4265], ["N", 0.8333, 1.0, 0.4265], ["N", 0.6667, 0.1667, 0.4265], ["N", 0.8333, 0.5, 0.4265], ["N", 0.0, 0.8333, 0.4265], ["N", 1.0, 0.3333, 0.4265], ["Ga", 0.1667, 0.6667, 0.3889], ["Ga", 0.3333, 1.0, 0.3889], ["Ga", 0.1667, 0.1667, 0.3889], ["Ga", 0.3333, 0.5, 0.3889], ["Ga", 0.5, 0.8333, 0.3889], ["Ga", 0.5, 0.3333, 0.3889], ["Ga", 0.6667, 0.6667, 0.3889], ["Ga", 0.8333, 1.0, 0.3889], ["Ga", 0.6667, 0.1667, 0.3889], ["Ga", 0.8333, 0.5, 0.3889], ["Ga", 0.0, 0.8333, 0.3889], ["Ga", 1.0, 0.3333, 0.3889], ["N", 0.0, 0.5, 0.3766], ["N", 0.1667, 0.8333, 0.3766], ["N", 0.0, 0.0, 0.3766], ["N", 0.1667, 0.3333, 0.3766], ["N", 0.3333, 0.6667, 0.3766], ["N", 0.3333, 0.1667, 0.3766], ["N", 0.5, 0.5, 0.3766], ["N", 0.6667, 0.8333, 0.3766], ["N", 0.5, 0.0, 0.3766], ["N", 0.6667, 0.3333, 0.3766], ["N", 0.8333, 0.6667, 0.3766], ["N", 0.8333, 0.1667, 0.3766], ["Ga", 0.0, 0.5, 0.3391], ["Ga", 0.1667, 0.8333, 0.3391], ["Ga", 0.0, 0.0, 0.3391], ["Ga", 0.1667, 0.3333, 0.3391], ["Ga", 0.3333, 0.6667, 0.3391], ["Ga", 0.3333, 0.1667, 0.3391], ["Ga", 0.5, 0.5, 0.3391], ["Ga", 0.6667, 0.8333, 0.3391], ["Ga", 0.5, 0.0, 0.3391], ["Ga", 0.6667, 0.3333, 0.3391], ["Ga", 0.8333, 0.6667, 0.3391], ["Ga", 0.8333, 0.1667, 0.3391], ["N", 0.1667, 0.6667, 0.3268], ["N", 0.3333, 1.0, 0.3268], ["N", 0.1667, 0.1667, 0.3268], ["N", 0.3333, 0.5, 0.3268], ["N", 0.5, 0.8333, 0.3268], ["N", 0.5, 0.3333, 0.3268], ["N", 0.6667, 0.6667, 0.3268], ["N", 0.8333, 1.0, 0.3268], ["N", 0.6667, 0.1667, 0.3268], ["N", 0.8333, 0.5, 0.3268], ["N", 0.0, 0.8333, 0.3268], ["N", 1.0, 0.3333, 0.3268], ["H", 0.3333, 1.0, 0.3072], ["H", 0.1667, 0.1667, 0.3072], ["H", 0.3333, 0.5, 0.3072], ["H", 0.5, 0.8333, 0.3072], ["H", 0.6667, 0.6667, 0.3072], ["H", 0.6667, 0.1667, 0.3072], ["H", 0.8333, 0.5, 0.3072], ["H", 0.0, 0.8333, 0.3072], ["H", 1.0, 0.3333, 0.3072], ["Ga", 0.9977, 0.4995, 0.9997], ["Ga", 0.1663, 0.8349, 0.0016], ["Ga", 0.0031, 0.0073, 0.9992], ["Ga", 0.1692, 0.3359, 0.0005], ["Ga", 0.3321, 0.6654, 1.0], ["Ga", 0.3352, 0.1697, 0.0019], ["Ga", 0.5017, 0.5022, 0.0011], ["Ga", 0.6628, 0.8348, 0.9994], ["Ga", 0.5013, 0.0028, 0.0003], ["Ga", 0.669, 0.3347, 0.9995], ["Ga", 0.8325, 0.6663, 0.0006], ["Ga", 0.833, 0.1683, 0.9987], ["N", 0.1655, 0.6665, 0.012], ["N", 0.3346, 0.002, 0.0125], ["N", 0.1685, 0.1695, 0.0132], ["N", 0.3352, 0.502, 0.0131], ["N", 0.4966, 0.8342, 0.0124], ["N", 0.5037, 0.3363, 0.0123], ["N", 0.6675, 0.6707, 0.012], ["N", 0.8328, 0.0011, 0.011], ["N", 0.6676, 0.1681, 0.0125], ["N", 0.8328, 0.5003, 0.013], ["N", 0.9987, 0.8371, 0.0117], ["N", 0.0002, 0.3335, 0.0115], ["Ga", 0.1665, 0.666, 0.0497], ["Ga", 0.3342, 0.0004, 0.0501], ["Ga", 0.1665, 0.1671, 0.0502], ["Ga", 0.3334, 0.5002, 0.0501], ["Ga", 0.4994, 0.8334, 0.0497], ["Ga", 0.5013, 0.3341, 0.0499], ["Ga", 0.667, 0.6676, 0.0497], ["Ga", 0.8332, 0.0004, 0.0491], ["Ga", 0.6671, 0.1671, 0.0497], ["Ga", 0.8331, 0.4996, 0.0499], ["Ga", 0.9993, 0.8342, 0.0496], ["Ga", 0.9997, 0.3331, 0.0494], ["N", 0.0, 0.5, 0.0621], ["N", 0.1667, 0.8333, 0.0621], ["N", 0.0, 0.0, 0.0621], ["N", 0.1667, 0.3333, 0.0621], ["N", 0.3333, 0.6667, 0.0621], ["N", 0.3333, 0.1667, 0.0621], ["N", 0.5, 0.5, 0.0621], ["N", 0.6667, 0.8333, 0.0621], ["N", 0.5, 0.0, 0.0621], ["N", 0.6667, 0.3333, 0.0621], ["N", 0.8333, 0.6667, 0.0621], ["N", 0.8333, 0.1667, 0.0621], ["Ga", 0.0, 0.5, 0.0997], ["Ga", 0.1667, 0.8333, 0.0997], ["Ga", 0.0, 0.0, 0.0997], ["Ga", 0.1667, 0.3333, 0.0997], ["Ga", 0.3333, 0.6667, 0.0997], ["Ga", 0.3333, 0.1667, 0.0997], ["Ga", 0.5, 0.5, 0.0997], ["Ga", 0.6667, 0.8333, 0.0997], ["Ga", 0.5, 0.0, 0.0997], ["Ga", 0.6667, 0.3333, 0.0997], ["Ga", 0.8333, 0.6667, 0.0997], ["Ga", 0.8333, 0.1667, 0.0997], ["N", 0.1667, 0.6667, 0.112], ["N", 0.3333, 1.0, 0.112], ["N", 0.1667, 0.1667, 0.112], ["N", 0.3333, 0.5, 0.112], ["N", 0.5, 0.8333, 0.112], ["N", 0.5, 0.3333, 0.112], ["N", 0.6667, 0.6667, 0.112], ["N", 0.8333, 1.0, 0.112], ["N", 0.6667, 0.1667, 0.112], ["N", 0.8333, 0.5, 0.112], ["N", 0.0, 0.8333, 0.112], ["N", 1.0, 0.3333, 0.112], ["Ga", 0.1667, 0.6667, 0.1495], ["Ga", 0.3333, 1.0, 0.1495], ["Ga", 0.1667, 0.1667, 0.1495], ["Ga", 0.3333, 0.5, 0.1495], ["Ga", 0.5, 0.8333, 0.1495], ["Ga", 0.5, 0.3333, 0.1495], ["Ga", 0.6667, 0.6667, 0.1495], ["Ga", 0.8333, 1.0, 0.1495], ["Ga", 0.6667, 0.1667, 0.1495], ["Ga", 0.8333, 0.5, 0.1495], ["Ga", 0.0, 0.8333, 0.1495], ["Ga", 1.0, 0.3333, 0.1495], ["N", 0.0, 0.5, 0.1618], ["N", 0.1667, 0.8333, 0.1618], ["N", 0.0, 0.0, 0.1618], ["N", 0.1667, 0.3333, 0.1618], ["N", 0.3333, 0.6667, 0.1618], ["N", 0.3333, 0.1667, 0.1618], ["N", 0.5, 0.5, 0.1618], ["N", 0.6667, 0.8333, 0.1618], ["N", 0.5, 0.0, 0.1618], ["N", 0.6667, 0.3333, 0.1618], ["N", 0.8333, 0.6667, 0.1618], ["N", 0.8333, 0.1667, 0.1618], ["Ga", 0.0, 0.5, 0.1994], ["Ga", 0.1667, 0.8333, 0.1994], ["Ga", 0.0, 0.0, 0.1994], ["Ga", 0.1667, 0.3333, 0.1994], ["Ga", 0.3333, 0.6667, 0.1994], ["Ga", 0.3333, 0.1667, 0.1994], ["Ga", 0.5, 0.5, 0.1994], ["Ga", 0.6667, 0.8333, 0.1994], ["Ga", 0.5, 0.0, 0.1994], ["Ga", 0.6667, 0.3333, 0.1994], ["Ga", 0.8333, 0.6667, 0.1994], ["Ga", 0.8333, 0.1667, 0.1994], ["N", 0.1667, 0.6667, 0.2116], ["N", 0.3333, 1.0, 0.2116], ["N", 0.1667, 0.1667, 0.2116], ["N", 0.3333, 0.5, 0.2116], ["N", 0.5, 0.8333, 0.2116], ["N", 0.5, 0.3333, 0.2116], ["N", 0.6667, 0.6667, 0.2116], ["N", 0.8333, 1.0, 0.2116], ["N", 0.6667, 0.1667, 0.2116], ["N", 0.8333, 0.5, 0.2116], ["N", 0.0, 0.8333, 0.2116], ["N", 1.0, 0.3333, 0.2116], ["H", 0.3333, 1.0, 0.2312], ["H", 0.1667, 0.1667, 0.2312], ["H", 0.3333, 0.5, 0.2312], ["H", 0.5, 0.8333, 0.2312], ["H", 0.6667, 0.6667, 0.2312], ["H", 0.6667, 0.1667, 0.2312], ["H", 0.8333, 0.5, 0.2312], ["H", 0.0, 0.8333, 0.2312], ["H", 1.0, 0.3333, 0.2312], ["O", 0.8358, 0.1999, 0.5747], ["O", 0.8109, 0.6934, 0.5724], ["O", 0.9689, 0.2106, 0.6232], ["Nb", 0.5058, 0.8342, 0.9401], ["O", 0.6795, 0.3465, 0.7363], ["O", 0.5483, 0.5276, 0.7507], ["O", 0.1777, 0.1677, 0.6268], ["O", 0.6437, 0.5604, 0.8249], ["Nb", 0.5725, 0.5538, 0.7913], ["O", 0.3262, 0.7807, 0.6166], ["Nb", 0.3623, 0.5032, 0.9452], ["O", 0.5109, 0.1655, 0.6207], ["Nb", 0.9659, 0.3687, 0.8023], ["O", 0.4524, 0.6617, 0.6997], ["Nb", 0.1834, 0.0699, 0.5975], ["O", 0.3343, 0.1802, 0.9662], ["Nb", 0.9621, 0.7321, 0.7745], ["O", 0.7061, 0.5051, 0.9184], ["O", 0.183, 0.0183, 0.9233], ["Nb", 0.013, 0.3294, 0.596], ["O", 0.5313, 0.9885, 0.5729], ["O", 0.8328, 0.5971, 0.749], ["O", 0.2451, 0.3786, 0.7057], ["O", 0.1684, 0.9378, 0.7246], ["O", 0.8951, 0.6447, 0.8627], ["O", 0.6724, 0.3761, 0.8645], ["Nb", 0.0207, 0.1104, 0.6503], ["O", 0.9537, 0.2068, 0.6749], ["O", 0.1675, 0.8462, 0.9664], ["O", 0.5387, 0.3707, 0.7869], ["O", 0.4138, 0.5856, 0.7931], ["O", 0.222, 0.9494, 0.6162], ["Nb", 0.2582, 0.5926, 0.7802], ["Nb", 0.0216, 0.9818, 0.7156], ["Nb", 0.84, 0.4917, 0.6333], ["O", 0.8443, 0.8491, 0.7076], ["O", 0.9743, 0.4977, 0.9649], ["O", 0.2884, 0.2851, 0.7513], ["Nb", 0.4344, 0.7409, 0.7297], ["O", 0.8192, 0.3441, 0.6138], ["O", 0.384, 0.874, 0.721], ["O", 0.0387, 0.5983, 0.7634], ["O", 0.3381, 0.6875, 0.5743], ["O", 0.6249, 0.8321, 0.9649], ["Nb", 0.5027, 0.8143, 0.5965], ["Nb", 0.2921, 0.9251, 0.7478], ["O", 0.1397, 0.4971, 0.6127], ["Nb", 0.1752, 0.8468, 0.932], ["O", 0.1179, 0.3919, 0.7718], ["Nb", 0.667, 0.166, 0.9437], ["O", 0.9357, 0.8601, 0.752], ["O", 0.7162, 0.5449, 0.617], ["Nb", 0.6546, 0.6325, 0.5932], ["Nb", 0.8863, 0.4476, 0.7443], ["O", 0.0042, 0.6469, 0.62], ["O", 0.9538, 0.4597, 0.6598], ["Nb", 0.3992, 0.9806, 0.6323], ["O", 0.8081, 0.1684, 0.9636], ["Nb", 0.86, 0.531, 0.9431], ["O", 0.8765, 0.5032, 0.7063], ["O", 0.2944, 0.3395, 0.9239], ["O", 0.0302, 0.9946, 0.5758], ["O", 0.324, 0.1631, 0.5743], ["Nb", 0.8033, 0.5426, 0.837], ["Nb", 0.6758, 0.3536, 0.8987], ["O", 0.7247, 0.2499, 0.6896], ["O", 0.4342, 0.4553, 0.6622], ["O", 0.3325, 0.8367, 0.9258], ["O", 0.34, 0.7793, 0.7662], ["O", 0.6772, 0.3245, 0.964], ["O", 0.4158, 0.1034, 0.7557], ["O", 0.0393, 0.0596, 0.9647], ["O", 0.3873, 0.9771, 0.665], ["O", 0.1559, 0.8652, 0.7751], ["Hf", 0.6498, 0.1726, 0.5947], ["O", 0.5472, 0.1917, 0.9156], ["O", 0.9602, 0.2258, 0.8158], ["O", 0.0234, 0.138, 0.7317], ["O", 0.5771, 0.9726, 0.6191], ["O", 0.9002, 0.9457, 0.6408], ["O", 0.9174, 0.6699, 0.8081], ["O", 0.8235, 0.6363, 0.9657], ["O", 0.7091, 0.4454, 0.6624], ["O", 0.5547, 0.7017, 0.6149], ["O", 0.6105, 0.8054, 0.7424], ["O", 0.3357, 0.6486, 0.9645], ["O", 0.7389, 0.7058, 0.7801], ["O", 0.4617, 0.6646, 0.9229], ["Nb", 0.1505, 0.6655, 0.5973], ["Nb", 0.9136, 0.3383, 0.6873], ["O", 0.8622, 0.414, 0.8258], ["O", 0.0107, 0.6789, 0.9236], ["O", 0.8173, 0.3453, 0.9202], ["O", 0.1313, 0.3027, 0.5743], ["O", 0.5137, 0.0129, 0.9642], ["Nb", 0.6818, 0.4126, 0.6974], ["Hf", 0.4904, 0.3155, 0.75], ["Hf", 0.7321, 0.7123, 0.7377], ["O", 0.1524, 0.7896, 0.5726], ["O", 0.0837, 0.0587, 0.6833], ["O", 0.6593, 0.5766, 0.7042], ["O", 0.1467, 0.5502, 0.8089], ["O", 0.478, 0.3248, 0.708], ["O", 0.6384, 0.8032, 0.5728], ["Nb", 0.1609, 0.3276, 0.7385], ["O", 0.8432, 0.3237, 0.772], ["O", 0.6325, 0.9959, 0.9233], ["O", 0.9915, 0.3751, 0.7237], ["O", 0.0254, 0.5037, 0.5732], ["Nb", 0.1996, 0.1693, 0.9452], ["O", 0.1993, 0.3468, 0.9655], ["Nb", 0.4402, 0.4785, 0.6943], ["O", 0.4958, 0.5047, 0.9652], ["O", 0.6322, 0.2945, 0.5714], ["O", 0.2926, 0.5587, 0.7426], ["O", 0.5172, 0.5019, 0.5732]]}, "definitions": "The barrier for holes is the channel's valence edge less the insulator's, and that for electrons is the insulator's conduction edge less the channel's. By our own rule, the glass's valence edge passes over one filled level for every 20 anions, which in oxides usually puts it 0.2 to 0.7 eV under the highest, and with nitrogen can put it further. Its conduction edge passes over up to as many empty levels that are spread over fewer than ten atoms.", "run_times": ["r²SCAN and HSE06 on the channel's crystal (4 atoms): 11 s on 16 vCPUs (Intel Xeon).", "melt, quench and vibrations of the glass with PET-MAD, 6 runs (100 atoms): 1,700 to 2,120 s each on 4 vCPUs (AMD EPYC).", "r²SCAN relaxation of the glass in the DFT code, 6 runs (100 atoms): 446 to 1,122 s each on 16 vCPUs (AMD EPYC, Intel Xeon).", "levels of the glass in the DFT code, once with HSE06 and twice with dielectric-dependent PBE0, 6 runs (100 atoms): 338 to 763 s each on 16 vCPUs (AMD EPYC, Intel Xeon).", "melt and quench of the insulator on the channel with PET-MAD, 10 runs (284 atoms): 696 to 1,613 s each on 16 vCPUs (AMD EPYC, Intel Xeon).", "r²SCAN relaxation of the stack in the DFT code, 10 runs (374 atoms): 501 to 813 s each on 16 vCPUs (AMD EPYC, Intel Xeon)."]}